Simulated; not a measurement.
{"formula": "KScBr4", "space_group": "C2/c", "property": "spin–orbit splittings at the band edges", "method": {"name": "r²SCAN with spin–orbit coupling", "program": "dft", "known_error": "In our tests on 11 semiconductors with no atom heavier than tellurium, r²SCAN's split-off energies were typically 5% under the measured ones (in Carrier and Wei, arXiv:cond-mat/0403409), while its gaps are usually too narrow, and its spin splittings have had only one test against measurement (Sakano et al., arXiv:1205.3005)."}, "notes": ["The bands, and so the gap, were made self-consistent with spin–orbit coupling, with no atom moved.", "The crystal has an inversion, which with time reversal keeps every level twofold, so no band's spins are split.", "Coordinates of k are in the reciprocal axes of the conventional cell.", "The remaining notes are on the crystal's structure and ground state.", "The gap of a halide in r²SCAN+rVV10 is typically 25 to 35% too narrow, by our tests."], "caution": "The crystal's structure or ground state is in some doubt; see the notes after the results.", "values": {"r²SCAN_gap_without_the_coupling_eV": 3.2, "r²SCAN_gap_with_the_coupling_eV": 3.16, "valence_top_at": "zone-boundary point k = (0, 1, 0)", "conduction_bottom_at": "zone-boundary point k = (0, 1, 0)", "valence_spin_splitting_meV": 0, "valence_spin_splitting_coefficient_α_eV_Å": 0, "conduction_spin_splitting_meV": 0, "conduction_spin_splitting_coefficient_α_eV_Å": 0}, "structure": {"cell": {"a": 9.46, "b": 14.758, "c": 6.683, "beta": 123.28}, "sites": [["K", "4e", 0, 0.137, 0.25], ["Sc", "4e", 0, 0.5821, 0.25], ["Br", "8f", 0.1583, 0.2962, 0.6817], ["Br", "8f", 0.2054, 0.4536, 0.2177]], "relaxed_in": "r²SCAN+rVV10", "starting_structure": "a calculated one from the Alexandria database"}, "ground_state": {"method": "r²SCAN+rVV10", "program": "dft", "energy_above_hull_meV_per_atom": 43, "magnetic_order": "none"}, "notes_on_the_results": {"notes": ["Without the coupling, neither edge is a threefold level that lies clear of the other bands, so no split-off energy is given.", "The remaining notes are on the crystal's structure and ground state.", "The crystal's relaxation moved far from the starting structure."]}, "run_times": {"this_property": ["r²SCAN single point, 2 runs (12 atoms): 15 s (36 k-points) and 23 s (105 k-points) on 4 vCPUs (Intel Xeon).", "r²SCAN single point with band energies, 3 runs (12 atoms, 36 k-points): from 9 s (bands at 37 k-points) to 15 s (bands at 80 k-points) on 16 vCPUs (Intel Xeon), summing to 35 s.", "r²SCAN+SOC single point with band energies (12 atoms, 36 k-points, with a search for the band edges over many further k-points): 16 s on 16 vCPUs (Intel Xeon).", "Together these used 16 vCPU-minutes."]}}